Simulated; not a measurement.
{"formula": "Ca3Mn2Si4O14", "space_group": "C2/c", "property": "orbital make-up of the electronic states", "method": {"name": "r²SCAN+U (U = 1.7 eV on Mn), with Löwdin's projections of the states", "program": "our DFT code", "known_error": "In our tests on eleven compounds of Cr to Ni, VASP's U, which acts on other orbitals than our DFT code's, gave the d states 1 to 9 points more of the valence edge, in one made the lowest empty state another band's, and moved the d states' centre up by up to 0.4 eV and the anion's p down by up to 0.6 in the five where those were compared, while another choice of orbitals often changes a share by 10 to 60% of itself."}, "notes": ["Our DFT code projects the states on free atoms' orbitals, made orthogonal by Löwdin's method, and our own script averages over energy, so counts and shares are approximate.", "A shell's centre is the mean energy of the middle 80% of its filled states, over all its element's atoms, and its marks are the means around their 10% and 90% points. Its count includes its share of the bonds, so a formally empty shell has one too.", "What a shell has below the lowest energy that is counted, as in the 2s bands of N, O and F, is left out, so its count can be short.", "Energies are from the valence-band top, and states are counted down to −12 eV. A shell may have gaps between its marks, so its centre is a mean and needn't be a level. Weight in a distant band can pull a mark far out, and the centre too.", "The U lowers the filled states of the shell that it acts on and raises the empty ones, so these figures depend on its size.", "The shares of the highest filled and the lowest empty state are means over any states that are degenerate with them. Those within 0.3 eV can differ, since a flatter band nearby can outweigh that state.", "The rest of the states lies in shells that aren't named, such as most elements' outer s, or in no orbital, as between the atoms. Most metals' empty p shells aren't projected on, so their neighbours' counts and shares take in part of that weight.", "The empty d shell of Ca is projected on for the shares, and not for the counts.", "The d shell of Ca is wide enough to take in part of the neighbours' states, so its weight in the filled states can be too high.", "The remaining notes are on the crystal's structure and ground state.", "The measured crystal that matches it was made under high pressure, and may be only metastable at normal pressure.", "In our tests on oxides, the gap in r²SCAN with a U missed measured ones by 0.5 eV on average, and was about as often too wide as too narrow.", "r²SCAN+U can choose the wrong magnetic order, or give one to a crystal that really has none."], "caution": "The crystal's structure or ground state is in some doubt; see the notes after the results.", "values": {"filled_shells": {"Mn 3d": {"electrons_per_atom": 4.9, "centre_eV": -3.26, "lower_mark_eV": -5.5, "upper_mark_eV": -0.6}, "Si 3p": {"electrons_per_atom": 0.9, "centre_eV": -5.61, "lower_mark_eV": -7.9, "upper_mark_eV": -3.2}, "O 2p": {"electrons_per_atom": 5.2, "centre_eV": -3.72, "lower_mark_eV": -6.7, "upper_mark_eV": -1.7}}, "shares_within_0.3_eV_of_the_valence_band_top_percent": {"O 2p": 55, "Mn 3d": 39, "Si 3p": 1, "Ca 3d": 1, "the rest": 4}, "shares_within_0.3_eV_of_the_conduction_band_bottom_percent": {"Mn 3d": 54, "O 2p": 34, "Ca 3d": 2, "Si 3p": 1, "the rest": 9}, "shares_of_the_highest_filled_state_percent": {"O 2p": 50, "Mn 3d": 44, "Si 3p": 1, "Ca 3d": 1, "the rest": 4}, "shares_of_the_lowest_empty_state_percent": {"Mn 3d": 55, "O 2p": 31, "Ca 3d": 2, "Si 3p": 1, "the rest": 11}, "other_spins_edge_below_the_valence_band_top_eV": 0.67, "other_spins_edge_above_the_conduction_band_bottom_eV": 1.45, "top_and_bottom_have_opposite_spins": false}, "structure": {"cell": {"a": 16.909, "b": 7.645, "c": 10.04, "beta": 123.01}, "sites": [["Ca", "4e", 0, 0.342, 0.25], ["Ca", "8f", 0.1971, 0.0331, 0.459], ["Mn", "4a", 0, 0, 0], ["Mn", "4e", 0, 0.7859, 0.25], ["Si", "8f", 0.1265, 0.3414, 0.6452], ["Si", "8f", 0.1774, 0.2878, 0.1577], ["O", "8f", 0.0519, 0.4045, 0.6873], ["O", "8f", 0.0659, 0.0385, 0.7177], ["O", "8f", 0.0873, 0.2088, 0.4974], ["O", "8f", 0.1028, 0.1608, 0.0175], ["O", "8f", 0.1666, 0.4903, 0.0924], ["O", "8f", 0.1821, 0.289, 0.321], ["O", "8f", 0.2207, 0.2739, 0.8156]], "relaxed_in": "r²SCAN+U (U = 1.7 eV on Mn)", "starting_structure": "a measured one from the Crystallography Open Database"}, "ground_state": {"method": "r²SCAN+U", "program": "our DFT code", "energy_above_hull_meV_per_atom": 7, "magnetic_order": "ferromagnetic", "kind_of_order_is_decided_in_this_method": false}, "notes_on_the_results": {"notes": ["The remaining notes are on the crystal's structure and ground state.", "The magnetic order is undecided, since the lowest states are too close to rank with confidence.", "The electrons with a U may settle in several states, and this is the lowest that a search found in this cell."]}, "run_times": {"this_property": ["Our DFT code, r²SCAN+U single point with density of states, 2 runs (46 atoms, 4×4×4 k-mesh, 9×9×9 k-mesh for the density of states, spin-polarised): 6.3 to 6.9 min each on 16 vCPUs (AMD EPYC).", "Of these, the runs added for the analysis of the shells (methods run: r²SCAN+U) used 1.8 vCPU-hours.", "Of these, the runs added for the analysis of the band edges (methods run: r²SCAN+U) used 1.7 vCPU-hours.", "A calculation may also rest on runs that weren't added for it."]}}